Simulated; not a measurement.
{"property": "hyperfine couplings of a paramagnetic defect, as ESR and ENDOR would see them", "host": "polar orthorhombic HfO₂", "formula": "HfO2", "defect": "N on a site of O", "symbol": "N_O", "charge": 2, "spin_S": "1/2", "lies_on": "site 1 of O's 2 kinds (3 Hf at a mean 2.10 Å in the crystal)", "method": "Every coupling is calculated by DFT, and not measured, in the plane-wave PAW program VASP 6.6.1 (a patched build), with the tensors as in Szász, Hornos, Marsman and Gali (Phys. Rev. B 88, 075202). Each is under its method's name: the screened hybrid HSE06; DD-PBE0, an unscreened hybrid with a share of 1/ε∞ = 0.212 of exact exchange (with ε∞ from r²SCAN in our DFT code); the meta-GGA r²SCAN; or the GGA PBEsol. With less exact exchange a trapped carrier tends to spread further. The cell has 144 sites, on r²SCAN's lattice from our DFT code, with the Γ point alone, a cutoff of 400 eV and the PAW files Hf_sv, N and O. The starting structure and the spin came from an earlier search over sites, shapes and spins, in r²SCAN and HSE06 in our DFT code. HSE06 relaxed it at that spin, aiming at forces under 0.05 eV/Å. Each method was then made self-consistent at that one structure and spin, from HSE06's orbitals. The contact term includes VASP's perturbative term for the core's polarisation at N and O, which VASP finds with a GGA's potential in every method. It leaves out the frozen core's polarisation at Hf. No quadrupole coupling is given for Hf, as the field gradient there depends too much on the PAW file or on spin–orbit coupling. The calculation is scalar-relativistic, with no spin–orbit coupling, and so has no g shift and no orbital term. It has no vibrations either. Nuclear spins, moments and abundances are from EasySpin's table, after Stone (IAEA INDC(NDS)-0658 and 0650).", "lab_check": "For nuclei other than transition-metal guests' own, the method passed its check against 73 measured couplings of 45 centres: HSE06's median error in a coupling's size was 7%, with 65 within 30%. DD-PBE0's was 7%, r²SCAN's 10% and PBEsol's 19%. HSE06's median error in 16 measured quadrupole couplings' sizes was 8%, and 58 of 71 centres had the point group of their source's model. Signs weren't checked, and many of the measured values were read from abstracts or from others' tables. Another 8 measured centres have no finished calculation.", "known_error": "In tests in HSE06 on a few centres, the largest coupling of the atom with the most spin changed by up to 7% in a cell twice as large (5 centres, in SiC, AlN, Si₃N₄ and HfO₂), by up to 3% with a higher cutoff and finer grids (9 centres), and by under 1% when relaxed further (10). In the first two of those tests, weaker couplings changed by up to 11% and 6%. All of those were at the Γ point. For five more centres in smaller cells of InGaZnO₄, In₂O₃ and ZnO, three of them at a mean-value point, the higher cutoff and finer grids changed none by over 4%. In narrower gaps the spin reaches further, and the errors are larger: for Se⁺ in Si, in PBEsol, 512 sites on a mesh changed the nearest Si's coupling by about 20%, and a weaker one by over a factor of two. Each PAW file was tested on a few small radicals or free ions, against all-electron X2C in PySCF in the same functional, with the coupling's operator by our own code. Each isotope below has VASP's error in a for the worst test with s-like spin, and for the worst with pure p or d spin, whose a comes from polarisation alone, where there was such a test. Those errors are percentages of the all-electron HSE06 value, and a positive one lies on the side away from zero. With p or d spin, much of r²SCAN's and PBEsol's difference from HSE06 in a is this error in the core's treatment, so b and the atoms' spins compare the functionals more fairly. The field gradients weren't tested in that way. Quadrupole couplings of B, Zn, Ga, Ge and In may be somewhat off. Searching 61 defects again, with three times the random moves, found a lower state at 7 of their 183 stable charges (4%).", "definitions": "Couplings are for H = S·A·I, with the state's whole spin S, and include the sign of the isotope's magnetic moment. The isotropic part a is the contact term. The axial part b is half of the dipolar principal value of largest size, so an axial tensor has a + 2b along its axis and a − b across it. At g = 2, 28.0 MHz splits a line by 1 mT. Vzz is the electric field gradient's principal value of largest size, and η is |Vxx − Vyy|/|Vzz|. In the methods other than HSE06, b and Vzz are from the principal values whose axes lie nearest to HSE06's. An atom's spin is the net spin, in electrons, of all the space that is nearer to it than to any other atom, so a vacancy's is shared among its neighbours. The parts by angular momentum are those within its PAW sphere, which misses much of a diffuse orbital and can take in some of a neighbour's. Places are in Å from the defect's middle. They and the axes are in the Cartesian frame of the primitive cell below. A small v is a vacancy.", "notes": ["In the search for starts this host's cell held electrons even around isovalent Zr, so a weakly held electron may be partly the host's own."], "structure_in_HSE06": {"in_words": "One N lies 0.97 Å from a 3-fold site of O, with 1 O at 1.39 Å and 2 Hf at 2.10 to 2.20 Å.", "atoms_as_element_x_y_z_spin": ["N 0.00 0.00 0.00 0.76", "O 1.35 0.30 0.15 0.13", "Hf -0.10 1.78 1.10 0.00", "Hf -0.31 -1.26 -1.77 -0.01", "O 1.03 -2.24 -0.40 0.01", "O 0.54 0.49 -2.44 0.03", "O 0.47 0.57 2.75 0.01", "O -1.62 -2.32 -0.35 0.01"]}, "spin_on_all_atoms_by_element": {"HSE06": {"Hf": 0.01, "N": 0.76, "O": 0.23}, "DD-PBE0": {"Hf": 0.01, "N": 0.75, "O": 0.23}, "r²SCAN": {"Hf": 0.01, "N": 0.74, "O": 0.25}, "PBEsol": {"Hf": 0.02, "N": 0.68, "O": 0.29}}, "isotopes": {"¹⁴N": {"I": "1", "γ/2π_MHz/T": 3.078, "Q_barn": 0.02044, "natural_abundance_percent": 99.632, "tests_on_radicals": {"with s-like spin": {"all_electron_a_in_HSE06_MHz": 127, "VASP's_error_percent": {"HSE06": 2, "r²SCAN": 13, "PBEsol": 5}}, "with pure p spin": {"all_electron_a_in_HSE06_MHz": 26.2, "VASP's_error_percent": {"HSE06": 6, "r²SCAN": 67, "PBEsol": 22}}, "VASP's_error_in_b_in_HSE06_percent": 3}}, "¹⁷O": {"I": "5/2", "γ/2π_MHz/T": -5.774, "Q_barn": -0.0256, "natural_abundance_percent": 0.038, "tests_on_radicals": {"with s-like spin": {"all_electron_a_in_HSE06_MHz": -275, "VASP's_error_percent": {"HSE06": 3, "r²SCAN": 15, "PBEsol": 6}}, "with pure p spin": {"all_electron_a_in_HSE06_MHz": -58.8, "VASP's_error_percent": {"HSE06": 5, "r²SCAN": 69, "PBEsol": 19}}, "VASP's_error_in_b_in_HSE06_percent": 2}}, "¹⁷⁷Hf": {"I": "7/2", "γ/2π_MHz/T": 1.728, "Q_barn": 3.37, "natural_abundance_percent": 18.6, "tests_on_radicals": {"with pure d spin": "none", "with s-like spin": {"all_electron_a_in_HSE06_MHz": 511, "VASP's_error_percent": {"HSE06": 10, "r²SCAN": 10, "PBEsol": 12}}, "VASP's_error_in_b_in_HSE06_percent": -7}}}, "about_the_shells": "No symmetry was imposed on the runs. The approximate point group has those of the crystal's operations that keep the nearby atoms within 0.07 Å (0.2 Å in a flexible network, if its bonds match), and the main spins and their couplings within 15%, in HSE06 or on a mesh if one was run. Spins and tensors are averaged over it, since the supercell and its k-point often have less symmetry than the defect. Where they split like nuclei by more than that, the group found is too low. A shell is the nuclei of one element that lie about as far from the defect's middle and whose principal values match within about 5% of the largest, by symmetry or by chance. Its values are their mean, and its place, neighbours and axis are those of one of them. Only the defect's own atoms, those with the most spin and the most strongly coupled are given, and none that lies nearly as close to the defect's image in the next cell. The values are for one frozen structure, whose spin can be gathered on fewer atoms than ESR finds. A real centre that hops or tunnels between like distortions shows their average, and one on another of the host's sites may differ.", "approximate_point_group": "C1", "shells": [{"nucleus": "¹⁴N", "count": 1, "role": "the defect's own and the one with the most spin in HSE06", "place_Å": "0.00 0.00 0.00", "neighbours": "1 O at 1.39 Å and 2 Hf at 2.10 to 2.20 Å", "spin_on_each_atom": {"HSE06": 0.761, "DD-PBE0": 0.753, "r²SCAN": 0.744, "PBEsol": 0.682}, "spin_in_its_sphere_in_HSE06": {"s": 0.02, "p": 0.509}, "isotropic_a_MHz": {"HSE06": 29.5, "DD-PBE0": 27.6, "r²SCAN": 53.4, "PBEsol": 18.6}, "core's_part_of_a_in_HSE06_MHz": -39.3, "axial_b_MHz": {"HSE06": 39.4, "DD-PBE0": 39.1, "r²SCAN": 39.6, "PBEsol": 34.8}, "principal_values_in_HSE06_MHz": [108, -10.9, -8.83], "axis_of_b_in_HSE06": "0.05 -0.69 0.72", "quadrupole_coupling_eQVzz/h_MHz": {"HSE06": -7.12, "DD-PBE0": -7.09, "r²SCAN": -7.1, "PBEsol": -6.59}, "η_in_HSE06": 0.51}, {"nucleus": "¹⁷O", "count": 1, "place_Å": "1.35 0.30 0.15", "from_the_nearest_atom_with_the_most_spin_Å": 1.39, "neighbours": "1 N at 1.39 Å and 3 Hf at 2.21 to 2.42 Å", "spin_on_each_atom": {"HSE06": 0.131, "DD-PBE0": 0.134, "r²SCAN": 0.132, "PBEsol": 0.145}, "spin_in_its_sphere_in_HSE06": {"s": 0.002, "p": 0.098}, "isotropic_a_MHz": {"HSE06": -12.5, "DD-PBE0": -11.3, "r²SCAN": -23.2, "PBEsol": -4.66}, "core's_part_of_a_in_HSE06_MHz": 18.1, "axial_b_MHz": {"HSE06": -24.4, "DD-PBE0": -24.5, "r²SCAN": -23.5, "PBEsol": -24.8}, "principal_values_in_HSE06_MHz": [-61.3, 13.7, 10.1], "axis_of_b_in_HSE06": "0.06 -0.65 0.75", "quadrupole_coupling_eQVzz/h_MHz": {"HSE06": -11.3, "DD-PBE0": -11.2, "r²SCAN": -11.3, "PBEsol": -10.4}, "η_in_HSE06": 0.44}, {"nucleus": "¹⁷⁷Hf", "count": 1, "place_Å": "2.62 -1.32 0.94", "from_the_nearest_atom_with_the_most_spin_Å": 3.08, "neighbours": "7 O at 2.08 to 2.28 Å", "spin_on_each_atom": {"HSE06": 0.008, "DD-PBE0": 0.008, "r²SCAN": 0.009, "PBEsol": 0.01}, "spin_in_its_sphere_in_HSE06": {"s": 0.001, "p": 0.001, "d": 0.006}, "isotropic_a_MHz": {"HSE06": 21.6, "DD-PBE0": 22.0, "r²SCAN": 22.5, "PBEsol": 23.7}, "axial_b_MHz": {"HSE06": 2.41, "DD-PBE0": 2.49, "r²SCAN": 2.39, "PBEsol": 3.02}, "principal_values_in_HSE06_MHz": [26.4, 19.2, 19.1], "axis_of_b_in_HSE06": "-0.62 0.75 -0.23"}, {"nucleus": "¹⁷⁷Hf", "count": 1, "place_Å": "2.24 1.56 -1.72", "from_the_nearest_atom_with_the_most_spin_Å": 3.22, "neighbours": "7 O at 2.03 to 2.42 Å", "spin_on_each_atom": {"HSE06": 0.007, "DD-PBE0": 0.008, "r²SCAN": 0.008, "PBEsol": 0.01}, "spin_in_its_sphere_in_HSE06": {"p": 0.001, "d": 0.004}, "isotropic_a_MHz": {"HSE06": 18.3, "DD-PBE0": 18.7, "r²SCAN": 19.1, "PBEsol": 20.8}, "axial_b_MHz": {"HSE06": 2.07, "DD-PBE0": 2.14, "r²SCAN": 2.09, "PBEsol": 2.57}, "principal_values_in_HSE06_MHz": [22.4, 16.3, 16.1], "axis_of_b_in_HSE06": "-0.37 -0.45 0.81"}, {"nucleus": "¹⁷O", "count": 1, "place_Å": "0.54 0.49 -2.44", "from_the_nearest_atom_with_the_most_spin_Å": 2.54, "neighbours": "3 Hf at 2.05 to 2.14 Å", "spin_on_each_atom": {"HSE06": 0.034, "DD-PBE0": 0.035, "r²SCAN": 0.04, "PBEsol": 0.049}, "spin_in_its_sphere_in_HSE06": {"s": 0.001, "p": 0.029}, "isotropic_a_MHz": {"HSE06": -10.6, "DD-PBE0": -10.2, "r²SCAN": -12.7, "PBEsol": -9.05}, "core's_part_of_a_in_HSE06_MHz": 4.69, "axial_b_MHz": {"HSE06": -5.88, "DD-PBE0": -6.05, "r²SCAN": -6.8, "PBEsol": -7.78}, "principal_values_in_HSE06_MHz": [-22.3, -4.86, -4.5], "axis_of_b_in_HSE06": "-0.48 0.18 0.86", "quadrupole_coupling_eQVzz/h_MHz": {"HSE06": 1.84, "DD-PBE0": 1.79, "r²SCAN": 1.65, "PBEsol": 1.46}, "η_in_HSE06": 0.09}, {"nucleus": "¹⁷⁷Hf", "count": 1, "place_Å": "-0.10 1.78 1.10", "from_the_nearest_atom_with_the_most_spin_Å": 2.1, "neighbours": "6 O at 1.99 to 2.28 Å and 1 N at 2.10 Å", "spin_on_each_atom": {"HSE06": 0.001, "DD-PBE0": 0.002, "r²SCAN": 0.0, "PBEsol": 0.004}, "spin_in_its_sphere_in_HSE06": {"d": -0.002}, "isotropic_a_MHz": {"HSE06": -15.5, "DD-PBE0": -15.1, "r²SCAN": -17.5, "PBEsol": -13.6}, "axial_b_MHz": {"HSE06": 2.08, "DD-PBE0": 2.11, "r²SCAN": 2.13, "PBEsol": 2.31}, "principal_values_in_HSE06_MHz": [-18.4, -16.9, -11.4], "axis_of_b_in_HSE06": "-0.17 0.18 0.97"}, {"nucleus": "¹⁷⁷Hf", "count": 1, "place_Å": "-0.31 -1.26 -1.77", "from_the_nearest_atom_with_the_most_spin_Å": 2.2, "neighbours": "6 O at 2.05 to 2.20 Å and 1 N at 2.20 Å", "spin_on_each_atom": {"HSE06": -0.008, "DD-PBE0": -0.007, "r²SCAN": -0.009, "PBEsol": -0.006}, "spin_in_its_sphere_in_HSE06": {"d": -0.009}, "isotropic_a_MHz": {"HSE06": -13.9, "DD-PBE0": -13.3, "r²SCAN": -16.1, "PBEsol": -11.5}, "axial_b_MHz": {"HSE06": -0.23, "DD-PBE0": -0.21, "r²SCAN": -0.31, "PBEsol": -0.12}, "principal_values_in_HSE06_MHz": [-14.3, -13.7, -13.6], "axis_of_b_in_HSE06": "-0.10 0.51 0.85"}, {"nucleus": "¹⁷O", "count": 1, "place_Å": "1.03 -2.24 -0.40", "from_the_nearest_atom_with_the_most_spin_Å": 2.49, "neighbours": "4 Hf at 2.13 to 2.28 Å", "spin_on_each_atom": {"HSE06": 0.013, "DD-PBE0": 0.014, "r²SCAN": 0.015, "PBEsol": 0.018}, "spin_in_its_sphere_in_HSE06": {"s": 0.001, "p": 0.011}, "isotropic_a_MHz": {"HSE06": -5.76, "DD-PBE0": -5.65, "r²SCAN": -6.22, "PBEsol": -5.17}, "core's_part_of_a_in_HSE06_MHz": 1.81, "axial_b_MHz": {"HSE06": -2.64, "DD-PBE0": -2.69, "r²SCAN": -2.99, "PBEsol": -3.14}, "principal_values_in_HSE06_MHz": [-11.0, -3.15, -3.07], "axis_of_b_in_HSE06": "-0.51 0.82 0.27", "quadrupole_coupling_eQVzz/h_MHz": {"HSE06": -1.48, "DD-PBE0": -1.48, "r²SCAN": -1.48, "PBEsol": -1.4}, "η_in_HSE06": 0.64}], "agreement_between_methods": {"about": "Each is against HSE06. The overlap is 1 − Σ|s − s′|/Σ(|s| + |s′|) over all atoms, and is 1 where their spins are the same. The counts and the mean are over the shells above that have a principal value of 5 MHz or more in HSE06, and the mean is of the changes' sizes, in the principal value whose axis lies nearest to that of HSE06's largest. DD-PBE0 has nearly HSE06's share of exact exchange in this host, so their agreement is little test.", "DD-PBE0": {"overlap_of_the_atoms'_spins": 0.99, "shells_with_the_same_sign_of_a": "8 of 8", "same_strongest_shell": true, "mean_change_in_the_largest_principal_value_percent": 2}, "r²SCAN": {"overlap_of_the_atoms'_spins": 0.98, "shells_with_the_same_sign_of_a": "8 of 8", "same_strongest_shell": true, "mean_change_in_the_largest_principal_value_percent": 13}, "PBEsol": {"overlap_of_the_atoms'_spins": 0.92, "shells_with_the_same_sign_of_a": "8 of 8", "same_strongest_shell": true, "mean_change_in_the_largest_principal_value_percent": 13}}, "host_crystal": {"space_group": "Pca2_1", "primitive_cell_Å": ["0.0000 5.0301 0.0000", "0.0000 0.0000 5.0588", "5.2461 0.0000 0.0000"], "supercell_matrix": [[-2, 1, -1], [1, -2, -1], [-1, -2, 1]], "nearest_image_Å": 12.4}, "run_times": ["a rough start in PBEsol or PBEsol+U, an HSE06 relaxation, and the couplings in HSE06 and then in the three other methods, in VASP (144 atoms): 6,239 s on 16 vCPUs (AMD EPYC)."]}